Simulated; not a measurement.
{"formula": "Cs2CdMnBr6", "space_group": "R-3m", "property": "magnetic ordering temperature, exchange couplings and magnons", "method": {"name": "r²SCAN+U+rVV10 (U = 1.7 eV on Mn) fit to collinear orders' energies, with a classical Monte Carlo", "program": "The DFT code and UppASD 6.0.2", "known_error": "On oxides and fluorides with a U it was mostly too low, and came within a quarter of the measured ordering temperature for 7 of 9 in our first test but only 1 of 11 in a second, where it gave 0.1 to 2 times the measured one, and it was far too high for a ferromagnetic iodide."}, "notes": ["These values belong to the calculated collinear order, which may well not be the real one, and another order would have others.", "The couplings are from the energies of collinear orders, with the relaxed crystal held. 9 runs were made, in cells of up to 40 atoms. The k-meshes have 9 to 25 points.", "The model leaves out anisotropy, which can hold a collinear order against a small gain.", "The Curie–Weiss temperature is much rougher than an ordering temperature, and can have the wrong sign where couplings compete.", "A coupling's neighbours are the number of such pairs that an atom of its first site has, on average.", "With the same couplings, quantum spins S would have mean-field and Curie–Weiss temperatures (S + 1)/S times as large as these classical ones.", "With a U the couplings and magnons may still be too strong. Classical spins order too low, which can hide that in the temperature.", "An element's sites are numbered as they come in the structure.", "The remaining notes are on the crystal's structure and ground state.", "In our tests on five chlorides and bromides, the gap in r²SCAN with a U was up to 1.5 eV too narrow.", "r²SCAN+U+rVV10 can choose the wrong magnetic order, or give one to a crystal that really has none."], "caution": "Some of these results are doubtful; see the notes after them.", "values": {"neel_temperature_K": null, "mean_field_temperature_K": null, "curie_weiss_temperature_K": -20, "model_keeps_the_order": false, "magnon_bandwidth_meV": null, "mean_spins_with_what_they_induce_μB": {"Mn1": 5.0, "Mn2": 5.0}, "chief_couplings": [{"pair": "Mn1–Mn1", "distance_Å": 7.66, "neighbours": 6, "spins": "67% opposed", "J_meV": -1.34}, {"pair": "Mn2–Mn2", "distance_Å": 7.66, "neighbours": 6, "spins": "67% opposed", "J_meV": -0.18}, {"pair": "Mn1–Mn2", "distance_Å": 7.79, "neighbours": 6, "spins": "67% opposed", "J_meV": -0.11}]}, "structure": {"cell": {"a": 7.66, "c": 38.475}, "sites": [["Cs", "6c", 0, 0, 0.1245], ["Cs", "6c", 0, 0, 0.2915], ["Cd", "6c", 0, 0, 0.4142], ["Mn", "3a", 0, 0, 0], ["Mn", "3b", 0, 0, 0.5], ["Br", "18h", 0.1645, 0.8355, 0.4585], ["Br", "18h", 0.1635, 0.8365, 0.0403]], "relaxed_in": "r²SCAN+U+rVV10 (U = 1.7 eV on Mn)", "starting_structure": "a calculated one from the Alexandria database"}, "ground_state": {"method": "r²SCAN+U+rVV10", "program": "dft", "energy_above_hull_meV_per_atom": 11, "magnetic_order": "antiferromagnetic"}, "notes_on_the_results": {"notes": ["They are fitted to E = −Σ J e·e over pairs of unit vectors, so a positive J favours parallel spins. There are 3 couplings, out to 7.8 Å, which take in those of longer bonds. The fit misses the energies by 0.01 meV per spin, where those energies span 3.5 meV per spin.", "All of one atom's couplings add up to: Mn1 +2.91, Mn2 +0.59 meV. In such a sum each counts as positive where it favours this order. In the model, parallel spins lie 3.5 meV per spin above this order, with the structure held.", "Cooled in UppASD, the model ends in a spiral or canted state, 0.27 meV per spin below this order. That gain is 23.5% of the cooled state's energy. In that state the Mn1–Mn1 pairs at 7.66 Å that are parallel in this order have a mean cosine of −0.50, and the Mn1–Mn1 pairs at 7.66 Å that are opposed in this order have a mean cosine of −0.50.", "In a classical Monte Carlo (UppASD) the cooled state orders at 3.7 K, against 16 K in mean field. Since that state isn't the collinear order that was calculated, neither of its temperatures is given as a value. In two directions or three the order has next to no stiffness against a slow twist, since its couplings are weak there, or cancel. The Monte Carlo's figure then rests on what little holds the order together, and on the shape of the sample that was simulated, so it isn't given as a value. Whether and where the real crystal orders would also depend on quantum fluctuations and on the anisotropy, which is left out."]}, "run_times": {"this_property": ["r²SCAN+U+rVV10 single point, 9 runs (spin-polarised): from 5 s (20 atoms, 25 k-points) to 31 s (40 atoms, 9 k-points) on 16 vCPUs, summing to 3.0 min.", "UppASD, classical Heisenberg Monte Carlo temperature scan with the model's ground state (4 spins and 24 couplings per cell, supercells of some thousands of spins): 95 s on 16 vCPUs (AMD EPYC).", "Together these used 73 vCPU-minutes."]}}